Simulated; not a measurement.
{"formula": "KScGeTe3", "space_group": "P2_1/m", "property": "spin–orbit splittings at the band edges", "method": {"name": "r²SCAN with spin–orbit coupling", "program": "dft", "known_error": "In our tests on 11 semiconductors with no atom heavier than tellurium, r²SCAN's split-off energies were typically 5% under the measured ones (in Carrier and Wei, arXiv:cond-mat/0403409), while its gaps are usually too narrow, and its spin splittings have had only one test against measurement (Sakano et al., arXiv:1205.3005)."}, "notes": ["The bands, and so the gap, were made self-consistent with spin–orbit coupling, with no atom moved.", "The crystal has an inversion, which with time reversal keeps every level twofold, so no band's spins are split.", "Coordinates of k are in the reciprocal axes of the conventional cell.", "The remaining notes are on the crystal's structure and ground state.", "Without spin–orbit coupling, a narrow gap in r²SCAN+rVV10 of a compound of Sb, Te, Hg or Tl can be too wide as well as too narrow.", "With spin–orbit coupling a gap in r²SCAN+rVV10 is usually too narrow, so it needn't be nearer the real one than the gap without."], "values": {"r²SCAN_gap_without_the_coupling_eV": 0.93, "r²SCAN_gap_with_the_coupling_eV": 0.8, "valence_top_at": "zone-boundary point k = (0.5, 0, −0.5)", "conduction_bottom_at": "near k = (0.08, 0, 0.25)", "valence_spin_splitting_meV": 0, "valence_spin_splitting_coefficient_α_eV_Å": 0, "conduction_spin_splitting_meV": 0, "conduction_spin_splitting_coefficient_α_eV_Å": 0}, "structure": {"cell": {"a": 8.949, "b": 4.147, "c": 11.17, "beta": 110.05}, "sites": [["K", "2e", 0.2247, 0.25, 0.2769], ["Sc", "2e", 0.6311, 0.25, 0.1577], ["Ge", "2e", 0.1183, 0.25, 0.5502], ["Te", "2e", 0.119, 0.25, 0.7882], ["Te", "2e", 0.6103, 0.25, 0.8934], ["Te", "2e", 0.6627, 0.25, 0.4316]], "relaxed_in": "r²SCAN+rVV10", "starting_structure": "a calculated one from the Alexandria database"}, "ground_state": {"method": "r²SCAN+rVV10", "program": "dft", "energy_above_hull_meV_per_atom": 12, "magnetic_order": "none"}, "notes_on_the_results": {"notes": ["Without the coupling, neither edge is a threefold level that lies clear of the other bands, so no split-off energy is given."]}, "run_times": {"this_property": ["r²SCAN single point, 2 runs (12 atoms): 13 s (30 k-points) and 28 s (120 k-points) on 4 vCPUs (Intel Xeon).", "r²SCAN single point with band energies, 2 runs (12 atoms, 60 k-points): 8 s (bands at 38 k-points) and 21 s (bands at 119 k-points) on 16 vCPUs (Intel Xeon).", "r²SCAN single point with band energies, 2 runs (12 atoms, 60 k-points, bands at 23 k-points): 20 to 25 s each on 4 vCPUs (Intel Xeon).", "r²SCAN+SOC single point with band energies (12 atoms, 48 k-points, with a search for the band edges over many further k-points): 23 s on 16 vCPUs (Intel Xeon).", "Together these used 20 vCPU-minutes."]}}